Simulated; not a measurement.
{"formula": "Sr2Pd3ZnAs4", "space_group": "P-4m2", "property": "plasma frequency and Fermi velocity", "method": {"name": "r²SCAN", "program": "The DFT code and BoltzTraP2 26.3.1", "known_error": "In our tests on 28 metals, its plasma frequencies missed the measured ones by 13% in the median and were mostly too high, most of all in the magnets Fe and FeSn, at 1.7 and 2.6 times the measured."}, "notes": ["BoltzTraP2 interpolated the bands from 660 irreducible k-points. The sums over the Fermi surface are at 300 K, without spin–orbit coupling. The plasma frequency is Drude's, unscreened. All electrons are taken to have one mean free path λ, which isn't calculated. Correlations that make electrons heavier are left out."], "values": {"plasma_frequency_eV": 3.7, "rms_fermi_velocity_1e5_m_per_s": 6.37, "resistivity_times_mean_free_path_1e-16_ohm_m2": 23.5, "lowest_plasma_frequency_eV": 2.29, "highest_plasma_frequency_eV": 4.24, "resistivity_times_mean_free_path_along_best_axis_1e-16_ohm_m2": 18.1, "resistivity_times_mean_free_path_along_worst_axis_1e-16_ohm_m2": 58.5}, "structure": {"cell": {"a": 4.408, "c": 10.36}, "sites": [["Sr", "2g", 0, 0.5, 0.2552], ["Pd", "1a", 0, 0, 0], ["Pd", "2g", 0, 0.5, 0.6201], ["Zn", "1b", 0.5, 0.5, 0], ["As", "1c", 0.5, 0.5, 0.5], ["As", "1d", 0, 0, 0.5], ["As", "2g", 0, 0.5, 0.8641]], "relaxed_in": "r²SCAN", "starting_structure": "a calculated one from the Alexandria database"}, "ground_state": {"method": "r²SCAN", "program": "dft", "energy_above_hull_meV_per_atom": 41, "magnetic_order": "none"}, "notes_on_the_results": {"notes": ["The plasma frequency is 4.24 eV in the ab plane and 2.29 along c, with a root mean square of 3.70. On their own k-mesh, these sums have 0.26 states per eV and atom at the Fermi level.", "The resistivity times λ is 18.1 × 10⁻¹⁶ Ω m² in the ab plane and 58.5 along c, with a harmonic mean of 23.5."]}, "run_times": {"this_property": ["r²SCAN single point with band energies (10 atoms, 256 k-points, bands at 50 k-points): 28 s on 4 vCPUs (AMD EPYC).", "r²SCAN single point with band energies, 6 runs (10 atoms, 256 k-points): from 14 s (bands at 115 k-points) to 32 s (bands at 320 k-points) on 16 vCPUs (AMD EPYC), summing to 2.6 min.", "BoltzTraP2, band interpolation and Boltzmann transport, 4 runs (10 atoms): from 6 s (5 bands, 252 irreducible k-points) to 7 s (6 bands, 115 irreducible k-points) on 4 vCPUs (AMD EPYC), summing to 26 s.", "Together these used 45 vCPU-minutes."]}}